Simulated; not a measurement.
{"formula": "C12H14O10", "space_group": "P-1", "property": "electric field gradients and quadrupole couplings", "method": {"name": "r²SCAN+rVV10", "program": "dft", "known_error": "In our tests on 74 crystals, 83 quadrupole couplings of various elements lay typically 10% from the measured ones, and within 25% four times in five, though small ones can be far off."}, "notes": ["The gradients are for atoms at rest. Vzz is the tensor's principal value of largest size. A coupling is the size of eQVzz/h, for the isotope's tabulated quadrupole moment Q (Stone, IAEA, INDC(NDS)-0833, 2021). A site's number counts its element's sites in the structure's order.", "Our tests had no ²H. Where water or a CH₃, NH₃ or NH₄ group turns, a measured coupling is an average, and can be far smaller.", "The remaining notes are on the crystal's structure and ground state.", "In a crystal of molecules, the gap in r²SCAN+rVV10 was typically 35 to 45% narrower than by G₀W₀ in our tests."], "caution": "Some of these results are doubtful; see the notes after them.", "structure": {"cell": {"a": 3.7, "b": 11.019, "c": 15.629, "alpha": 89.55, "beta": 89.36, "gamma": 88.95}, "sites": [["C", "2i", 0.0002, 0.1202, 0.4753], ["C", "2i", -0.0372, 0.08, 0.8755], ["C", "2i", 0.1233, 0.9101, 0.4432], ["C", "2i", 0.1256, 0.0324, 0.4181], ["C", "2i", 0.2378, 0.8057, 0.3881], ["C", "2i", 0.2583, 0.5593, 0.1714], ["C", "2i", 0.2797, 0.0731, 0.3344], ["C", "2i", 0.3143, 0.2949, 0.1076], ["C", "2i", 0.3323, 0.5668, 0.6032], ["C", "2i", 0.3897, 0.523, 0.0845], ["C", "2i", 0.3951, 0.4039, 0.0538], ["C", "2i", 0.4969, 0.6168, 0.0304], ["H", "2i", 0.0093, 0.2149, 0.457], ["H", "2i", 0.0323, 0.1455, 0.1057], ["H", "2i", 0.1547, 0.9255, 0.0604], ["H", "2i", 0.0619, 0.4844, 0.7338], ["H", "2i", 0.1887, 0.7357, 0.277], ["H", "2i", 0.2486, 0.9002, 0.1708], ["H", "2i", 0.1595, 0.1528, 0.8733], ["H", "2i", 0.2806, 0.2093, 0.2562], ["H", "2i", 0.2597, 0.9672, 0.8025], ["H", "2i", 0.2517, 0.6466, 0.6401], ["H", "2i", 0.2265, 0.5753, 0.5383], ["H", "2i", 0.3344, 0.3903, 0.6301], ["H", "2i", 0.3737, 0.4396, 0.3999], ["H", "2i", 0.4851, 0.7087, 0.0543], ["O", "2i", 0.0274, 0.4864, 0.2065], ["O", "2i", 0.1046, 0.2195, 0.0688], ["O", "2i", 0.087, 0.8039, 0.3131], ["O", "2i", 0.1616, 0.1816, 0.3113], ["O", "2i", 0.1364, 0.9657, 0.8584], ["O", "2i", 0.1873, 0.4625, 0.6456], ["O", "2i", 0.3612, 0.6546, 0.2029], ["O", "2i", 0.4492, 0.2786, 0.1781], ["O", "2i", 0.4426, 0.7269, 0.4166], ["O", "2i", 0.5013, 0.0122, 0.2941]], "relaxed_in": "r²SCAN+rVV10", "starting_structure": "a measured one from the Crystallography Open Database"}, "values": {"sites": {"C1": {"Vzz_1e21_V_per_m2": 3.33, "asymmetry": 0.16}, "C2": {"Vzz_1e21_V_per_m2": 4.44, "asymmetry": 0.08}, "C3": {"Vzz_1e21_V_per_m2": 2.49, "asymmetry": 0.44}, "C4": {"Vzz_1e21_V_per_m2": 2.34, "asymmetry": 0.48}, "C5": {"Vzz_1e21_V_per_m2": 3.62, "asymmetry": 0.66}, "C6": {"Vzz_1e21_V_per_m2": 3.61, "asymmetry": 0.63}, "C7": {"Vzz_1e21_V_per_m2": 3.49, "asymmetry": 0.77}, "C8": {"Vzz_1e21_V_per_m2": 3.63, "asymmetry": 0.67}, "C9": {"Vzz_1e21_V_per_m2": 4.44, "asymmetry": 0.06}, "C10": {"Vzz_1e21_V_per_m2": 2.4, "asymmetry": 0.47}, "C11": {"Vzz_1e21_V_per_m2": 2.47, "asymmetry": 0.41}, "C12": {"Vzz_1e21_V_per_m2": 3.33, "asymmetry": 0.14}, "H1": {"Vzz_1e21_V_per_m2": 2.87, "asymmetry": 0.06, "isotope": "2H", "quadrupole_coupling_size_MHz": 0.198, "highest_NQR_line_MHz": 0.152}, "H2": {"Vzz_1e21_V_per_m2": 1.82, "asymmetry": 0.12, "isotope": "2H", "quadrupole_coupling_size_MHz": 0.126, "highest_NQR_line_MHz": 0.098}, "H3": {"Vzz_1e21_V_per_m2": 2.76, "asymmetry": 0.1, "isotope": "2H", "quadrupole_coupling_size_MHz": 0.191, "highest_NQR_line_MHz": 0.148}, "H4": {"Vzz_1e21_V_per_m2": 1.66, "asymmetry": 0.19, "isotope": "2H", "quadrupole_coupling_size_MHz": 0.114, "highest_NQR_line_MHz": 0.091}, "H5": {"Vzz_1e21_V_per_m2": 2.47, "asymmetry": 0.12, "isotope": "2H", "quadrupole_coupling_size_MHz": 0.171, "highest_NQR_line_MHz": 0.133}, "H6": {"Vzz_1e21_V_per_m2": 2.73, "asymmetry": 0.08, "isotope": "2H", "quadrupole_coupling_size_MHz": 0.189, "highest_NQR_line_MHz": 0.145}, "H7": {"Vzz_1e21_V_per_m2": 2.73, "asymmetry": 0.09, "isotope": "2H", "quadrupole_coupling_size_MHz": 0.189, "highest_NQR_line_MHz": 0.146}, "H8": {"Vzz_1e21_V_per_m2": 2.4, "asymmetry": 0.12, "isotope": "2H", "quadrupole_coupling_size_MHz": 0.166, "highest_NQR_line_MHz": 0.129}, "H9": {"Vzz_1e21_V_per_m2": 3.29, "asymmetry": 0.16, "isotope": "2H", "quadrupole_coupling_size_MHz": 0.228, "highest_NQR_line_MHz": 0.18}, "H10": {"Vzz_1e21_V_per_m2": 2.7, "asymmetry": 0.1, "isotope": "2H", "quadrupole_coupling_size_MHz": 0.187, "highest_NQR_line_MHz": 0.144}, "H11": {"Vzz_1e21_V_per_m2": 2.69, "asymmetry": 0.07, "isotope": "2H", "quadrupole_coupling_size_MHz": 0.186, "highest_NQR_line_MHz": 0.143}, "H12": {"Vzz_1e21_V_per_m2": 3.1, "asymmetry": 0.17, "isotope": "2H", "quadrupole_coupling_size_MHz": 0.214, "highest_NQR_line_MHz": 0.17}, "H13": {"Vzz_1e21_V_per_m2": 2.76, "asymmetry": 0.08, "isotope": "2H", "quadrupole_coupling_size_MHz": 0.191, "highest_NQR_line_MHz": 0.147}, "H14": {"Vzz_1e21_V_per_m2": 2.86, "asymmetry": 0.05, "isotope": "2H", "quadrupole_coupling_size_MHz": 0.198, "highest_NQR_line_MHz": 0.151}, "O1": {"Vzz_1e21_V_per_m2": 12.2, "asymmetry": 0.08, "Vzz_axis": "at 46° to the line to its nearest atom, an H", "isotope": "17O", "quadrupole_coupling_size_MHz": 7.55, "highest_NQR_line_MHz": 2.26}, "O2": {"Vzz_1e21_V_per_m2": 12.2, "asymmetry": 0.13, "Vzz_axis": "at 45° to the line to its nearest atom, an H", "isotope": "17O", "quadrupole_coupling_size_MHz": 7.55, "highest_NQR_line_MHz": 2.26}, "O3": {"Vzz_1e21_V_per_m2": 12.8, "asymmetry": 0.24, "Vzz_axis": "at 44° to the line to its nearest atom, an H", "isotope": "17O", "quadrupole_coupling_size_MHz": 7.91, "highest_NQR_line_MHz": 2.35}, "O4": {"Vzz_1e21_V_per_m2": 12.6, "asymmetry": 0.14, "Vzz_axis": "at 45° to the line to its nearest atom, an H", "isotope": "17O", "quadrupole_coupling_size_MHz": 7.8, "highest_NQR_line_MHz": 2.33}, "O5": {"Vzz_1e21_V_per_m2": -16.5, "asymmetry": 0.85, "Vzz_axis": "at 86° to the line to its nearest atom, an H", "isotope": "17O", "quadrupole_coupling_size_MHz": 10.2, "highest_NQR_line_MHz": 2.77}, "O6": {"Vzz_1e21_V_per_m2": -16.3, "asymmetry": 0.86, "Vzz_axis": "at 85° to the line to its nearest atom, an H", "isotope": "17O", "quadrupole_coupling_size_MHz": 10.1, "highest_NQR_line_MHz": 2.72}, "O7": {"Vzz_1e21_V_per_m2": -13.4, "asymmetry": 0.37, "Vzz_axis": "at 87° to its shortest bond (to C)", "isotope": "17O", "quadrupole_coupling_size_MHz": 8.27, "highest_NQR_line_MHz": 2.42}, "O8": {"Vzz_1e21_V_per_m2": -13.5, "asymmetry": 0.34, "Vzz_axis": "at 87° to its shortest bond (to C)", "isotope": "17O", "quadrupole_coupling_size_MHz": 8.35, "highest_NQR_line_MHz": 2.45}, "O9": {"Vzz_1e21_V_per_m2": -13.8, "asymmetry": 0.27, "Vzz_axis": "at 88° to its shortest bond (to C)", "isotope": "17O", "quadrupole_coupling_size_MHz": 8.53, "highest_NQR_line_MHz": 2.52}, "O10": {"Vzz_1e21_V_per_m2": -14.0, "asymmetry": 0.22, "Vzz_axis": "at 88° to its shortest bond (to C)", "isotope": "17O", "quadrupole_coupling_size_MHz": 8.7, "highest_NQR_line_MHz": 2.58}}}, "ground_state": {"method": "r²SCAN+rVV10", "program": "dft", "energy_above_hull_meV_per_atom": 165, "magnetic_order": "none"}, "notes_on_the_results": {"notes": ["By Löwdin's projections, O10's p orbital along the axis of Vzz holds 1.81 electrons, and the two across it 1.48 each on average; O5's p orbital along the axis of Vzz holds 1.93 electrons, and the two across it 1.49 each on average; O6's p orbital along the axis of Vzz holds 1.92 electrons, and the two across it 1.49 each on average. These counts move charge from anions to cations, so they compare only between sites with like neighbours, and to about 0.03 electron. In our tests such counts followed large changes of a gradient, but not always those of about 10%.", "Where the asymmetry is near 1, Vzz's sign and axis say little.", "The remaining notes are on the crystal's structure and ground state.", "Its volume ends 7% smaller than in the measured structure from which it began. The calculation leaves out thermal and zero-point expansion."]}, "run_times": {"this_property": ["r²SCAN+rVV10 single point with electric field gradients (72 atoms, 60 k-points): 35 s on 16 vCPUs (Intel Xeon).", "r²SCAN+rVV10 single point (72 atoms, 60 k-points): 21 s on 16 vCPUs (AMD EPYC).", "Together these used 15 vCPU-minutes."]}}